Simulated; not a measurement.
{"formula": "Ga4SnO7", "space_group": "Pmn2_1", "property": "refractive index and optical absorption", "method": {"name": "r²SCAN by independent particles, moved to HSE06's gap, without excitons, local fields, phonons or spin–orbit coupling", "program": "dft", "known_error": "In our tests on 54 crystals with direct gaps over 1.2 eV, it missed the refractive index measured below the gap by 3% on average, while Abbe numbers were about a quarter too high, and absorption near the edge was often only half the measured."}, "notes": ["The onsets share the error of HSE06's gap. In our tests on 31 oxides and halides of Zn, Cd, Ga, In, Ge, Sn or Sb, HSE06's gap was nearly always narrower than the measured one, by 0.55 eV on average.", "The remaining notes are on the crystal's structure and ground state.", "The gap in r²SCAN is typically 20 to 30% too narrow, by our tests."], "structure": {"cell": {"a": 12.953, "b": 5.329, "c": 5.065}, "sites": [["Ga", "4b", 0.1195, 0.1704, 0], ["Ga", "4b", 0.2441, 0.681, 0.0185], ["Sn", "2a", 0, 0.6689, 0.3467], ["O", "2a", 0, 0.329, 0.1061], ["O", "4b", 0.1188, 0.8344, 0.0965], ["O", "4b", 0.1425, 0.1784, 0.651], ["O", "4b", 0.2253, 0.3591, 0.1608]], "relaxed_in": "r²SCAN", "starting_structure": "a calculated one from the Alexandria database"}, "values": {"refractive_index_at_long_wavelengths": 1.85, "electronic_permittivity": 3.43, "refractive_index_at_589_nm": 1.9, "refractive_index_at_589_nm_by_polarisation": {"along a": 1.92, "along b": 1.9, "along c": 1.87}, "birefringence_at_long_wavelengths": 0.042, "birefringence_at_589_nm": 0.049, "abbe_number": 24, "onset_of_direct_absorption_at_1_per_μm_eV": 4.25, "onset_above_band_gap_eV": 0.35, "onset_of_direct_absorption_at_10_per_μm_eV": 4.51, "direct_absorption_at_589_nm_per_μm": 0, "efficiency_of_an_ideal_solar_cell_0.5_μm_thick_by_direct_absorption_percent": 0.0}, "ground_state": {"method": "r²SCAN", "program": "dft", "energy_above_hull_meV_per_atom": 95, "magnetic_order": "none"}, "notes_on_the_results": {"notes": ["Every transition is moved up by 0.75 eV, which makes the least direct gap 4.25 eV, as in HSE06. The band gap in HSE06 is 3.90 eV, and without phonons nothing is absorbed between the two.", "The transition across r²SCAN's least direct gap, at Γ, is allowed: its Kane energy 2|p|²/m is 1.84 eV, as a mean over polarisations (5.5 along a, 0.00 along b and 0.00 along c).", "Some polarisation reaches 1 per μm at 4.25 eV, and at 4.46 eV all of them do, a spread of 0.22 eV. By axis, it is first reached at 4.25 eV along a, 4.46 eV along b and 4.44 eV along c.", "Up to 11 eV, the mean ε₂, smoothed, has peaks of 2.6 at 4.8 eV, 3.6 at 6.0 eV and 2.7 at 10.5 eV."]}, "run_times": {"this_property": ["HSE06 single point with band energies (24 atoms, 18 k-points, bands at 1 k-point): 32 s on 16 vCPUs (AMD EPYC).", "r²SCAN single point with independent-particle optics, 2 runs (24 atoms, 60 k-points): 53 s (1 k-point for the optics, 43 empty bands) and 9.3 min (74 empty bands) on 4 vCPUs (AMD EPYC).", "Together these used 49 vCPU-minutes."]}}